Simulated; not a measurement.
{"formula": "Li3Sc3TcO8", "space_group": "R-3m", "property": "band gap", "method": {"name": "HSE06, without phonons or spin–orbit coupling", "program": "dft", "known_error": "In our one test on a magnet of a 4d or 5d metal HSE06's gap was about 2 eV wider than the measured one, and in 44 magnetic insulators of 3d metals it missed by 0.7 eV on average."}, "notes": ["Whether the gap is direct is judged in the zone of the magnetic cell, which is twice as large as the crystal's primitive cell and folds its bands.", "Excitations within a partly filled d shell can absorb light far below this gap.", "The remaining notes are on the crystal's structure and ground state.", "r²SCAN can choose the wrong magnetic order, or give one to a crystal that really has none."], "structure": {"cell": {"a": 6.189, "c": 14.606}, "sites": [["Li", "9d", 0.5, 0, 0.5], ["Sc", "9e", 0.5, 0, 0], ["Tc", "3a", 0, 0, 0], ["O", "6c", 0, 0, 0.258], ["O", "18h", 0.1594, 0.8406, 0.0744]], "relaxed_in": "r²SCAN", "starting_structure": "a calculated one from the Alexandria database"}, "values": {"band_gap_eV": 3.29, "gap_type": "indirect", "least_direct_gap_eV": 3.52}, "ground_state": {"method": "r²SCAN", "program": "dft", "energy_above_hull_meV_per_atom": 76, "band_gap_eV": 1.93, "magnetic_order": "antiferromagnetic"}, "run_times": {"this_property": ["HSE06 single point with band energies (30 atoms, 24 k-points, bands at 6 k-points, spin-polarised): 2.2 min on 16 vCPUs (Intel Xeon)."]}}